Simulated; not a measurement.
{"formula": "Sc6Co2Ag", "space_group": "Immm", "property": "electric field gradients and quadrupole couplings", "method": {"name": "r²SCAN", "program": "dft", "known_error": "In our tests on 74 crystals, none a known magnet or with a U, 83 quadrupole couplings lay typically 10% from the measured ones, but small ones can be far off, and in four salts with nearly degenerate d orbitals Fe's Mössbauer splittings were mostly 1.6 to 3 times too large."}, "notes": ["The gradients are for atoms at rest. Vzz is the tensor's principal value of largest size. A coupling is the size of eQVzz/h, for the isotope's tabulated quadrupole moment Q (Stone, IAEA, INDC(NDS)-0833, 2021). A site's number counts its element's sites in the structure's order.", "The gradients are those of the magnetic state, whose order, uneven filling of the orbitals or slight distortion can give a site a gradient or an asymmetry that the structure's symmetry forbids. Where it makes a site's atoms differ, the largest is given. An NQR line leaves out the hyperfine field of that order, which would split it.", "The remaining notes are on the crystal's structure and ground state.", "r²SCAN puts the magnetic metals Cr, Fe and Co too low in energy beside many of their compounds, so one that has been made can seem unstable, most of all where that element is among its competing phases.", "r²SCAN can give a metal moments that are too large, or that the real one lacks, and can choose the wrong order."], "caution": "The crystal's structure or ground state is in some doubt; see the notes after the results.", "values": {"sites": {"Sc1": {"Vzz_1e21_V_per_m2": 2.37, "asymmetry": 0.69, "Vzz_axis": "along a", "isotope": "45Sc", "quadrupole_coupling_size_MHz": 12.6, "highest_NQR_line_MHz": 2.56}, "Sc2": {"Vzz_1e21_V_per_m2": 0.87, "asymmetry": 0.27, "Vzz_axis": "at 80° to its shortest bond (to Co)", "isotope": "45Sc", "quadrupole_coupling_size_MHz": 4.65, "highest_NQR_line_MHz": 0.989}, "Sc3": {"Vzz_1e21_V_per_m2": -3.82, "asymmetry": 0.24, "Vzz_axis": "towards a neighbouring Co", "isotope": "45Sc", "quadrupole_coupling_size_MHz": 20.3, "highest_NQR_line_MHz": 4.33}, "Co1": {"Vzz_1e21_V_per_m2": 5.58, "asymmetry": 0.58, "isotope": "59Co", "quadrupole_coupling_size_MHz": 56.6, "highest_NQR_line_MHz": 11.7}, "Co2": {"Vzz_1e21_V_per_m2": -4.51, "asymmetry": 0.77, "isotope": "59Co", "quadrupole_coupling_size_MHz": 45.8, "highest_NQR_line_MHz": 9.2}, "Ag1": {"Vzz_1e21_V_per_m2": 3.6, "asymmetry": 0.24}, "Ag2": {"Vzz_1e21_V_per_m2": 5.29, "asymmetry": 0.17}}}, "structure": {"cell": {"a": 8.689, "b": 8.881, "c": 9.193}, "sites": [["Sc", "8l", 0, 0.2981, 0.2407], ["Sc", "8m", 0.1904, 0, 0.1729], ["Sc", "8n", 0.2822, 0.3162, 0], ["Co", "4g", 0, 0.1605, 0], ["Co", "4i", 0, 0, 0.3809], ["Ag", "2b", 0, 0.5, 0.5], ["Ag", "2d", 0.5, 0, 0.5]], "relaxed_in": "r²SCAN", "starting_structure": "a calculated one from the Alexandria database"}, "ground_state": {"method": "r²SCAN", "program": "dft", "energy_above_hull_meV_per_atom": 46, "magnetic_order": "antiferromagnetic", "kind_of_order_is_decided_in_this_method": false}, "notes_on_the_results": {"notes": ["At Co1, Co2, Ag1 and Ag2, a coarser mesh of k-points may change the gradient by up to a quarter, or by 0.04 × 10²¹ V/m² where it is small.", "The remaining notes are on the crystal's structure and ground state.", "The magnetic order is undecided, since the lowest states are too close to rank with confidence."]}, "run_times": {"this_property": ["r²SCAN single point with electric field gradients (36 atoms, 150 k-points, spin-polarised): 3.6 min on 16 vCPUs (AMD EPYC).", "r²SCAN single point with electric field gradients (36 atoms, 96 k-points, spin-polarised): 13 min on 32 vCPUs (AMD EPYC).", "Together these used 7.8 vCPU-hours."]}}